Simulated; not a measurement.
{"formula": "CaPd3Ti4O12", "space_group": "Im-3", "property": "effective masses", "method": {"name": "r²SCAN without spin–orbit coupling or phonons, as the bare bands' conductivity masses, averaged over each edge's carriers at 300 K", "program": "The DFT code and BoltzTraP2 26.3.1"}, "notes": ["The distance to the next band is the least at one k-point, among the states within 0.1 eV of the edge.", "The remaining notes are on the crystal's structure and ground state.", "The measured crystal that matches it was made under high pressure, and may be only metastable at normal pressure."], "caution": "Some of these results are doubtful; see the notes after them.", "structure": {"cell": {"a": 7.494}, "sites": [["Ca", "2a", 0, 0, 0], ["Pd", "6b", 0, 0.5, 0.5], ["Ti", "8c", 0.25, 0.25, 0.25], ["O", "24g", 0, 0.1791, 0.2946]], "relaxed_in": "r²SCAN", "starting_structure": "a measured one from the Crystallography Open Database"}, "values": {"electron_mass_mₑ": 1.5, "electron_density_of_states_mass_mₑ": 3.5, "effective_density_of_conduction_states_at_300_K_per_cm3": 1.6e+20, "conduction_bottom_at": "Γ", "distance_to_the_next_conduction_band_eV": 0.0, "hole_mass_mₑ": 5.8, "hole_density_of_states_mass_mₑ": 8.8, "effective_density_of_valence_states_at_300_K_per_cm3": 6.6e+20, "valence_top_at": "Γ", "distance_to_the_next_valence_band_eV": 0.05}, "ground_state": {"method": "r²SCAN", "program": "dft", "energy_above_hull_meV_per_atom": 80, "magnetic_order": "none"}, "notes_on_the_results": {"notes": ["Three bands meet at the conduction bottom.", "The gap of these bands, 0.78 eV, is well under HSE06's with spin–orbit coupling, 2.13, so their edges may be other states than the real ones, or have other shapes.", "The remaining notes are on the crystal's structure and ground state.", "In our tests on compounds of Rh, Ir, Pd, Pt or Au with oxygen or a halogen, so narrow a gap in r²SCAN was typically 45 to 65% narrower than HSE06's, which may itself be too wide."], "on_the_method": {"known_error": "We have no test on bands as narrow as its holes', whose masses depend strongly on the functional, and whose real carriers often hop as small polarons."}}, "run_times": {"this_property": ["r²SCAN single point with band energies, 3 runs (20 atoms, 5×5×5 k-mesh): from 6 s (bands at 1 k-point) to 9 s (bands at 23 k-points) on 4 vCPUs (AMD EPYC), summing to 23 s.", "r²SCAN single point with band energies, 4 runs (20 atoms, 5×5×5 k-mesh): from 10 s (bands at 117 k-points) to 20 s (bands at 320 k-points) on 16 vCPUs (AMD EPYC), summing to 62 s.", "BoltzTraP2, band interpolation and Boltzmann transport (20 atoms, 6 bands, 378 irreducible k-points): 14 s on 4 vCPUs (AMD EPYC).", "Together these used 19 vCPU-minutes."]}}